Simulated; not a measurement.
{"material": "amorphous B₄₃C₂₆H₂₂N₉ at 2.333 g/cm³", "family": "covalent amorphous films", "design": {"base": "B", "second": "N", "second_percent": 9, "third": "C", "third_percent": 26, "fourth": "H", "fourth_percent": 22, "packing": 89}, "nominal_atomic_percent": {"B": 43.0, "C": 26.0, "H": 22.0, "N": 9.0}, "method": "One cell of this glass, which learned potentials quenched from the melt and DFT then relaxed. One cell's values scatter about the glass's. Springs hindered gas molecules from forming while it was hot, and where there is Si they also hinder any O from bonding to C or H. The density is an input. So fast a quench leaves far more dangling bonds than a real film has, and the composition may really crystallise or unmix. VASP then calculated the cells in r²SCAN+rVV10 at one k-point, without spin. A cell counts as relaxed if no force is over 0.15 eV/Å. A learned potential proposes how the ions follow a strain or a field, and directions in which it slides are pinned. That can leave one cell's modulus a fifth too high. The moduli are Voigt's averages, an upper bound. Neighbours are counted within 0.4 Å of the sum of their covalent radii but not across four-membered rings, and their means are over the atoms other than hydrogen. The mean bond length averages each kind of bond's median, and leaves out bonds to hydrogen. The formation energy is from the elements' crystals and molecules, whose runs had their own cutoff and k-meshes, with no correction. The electrons' responses are plain r²SCAN's. The spectrum is of independent electrons on a finer mesh, with the empty bands raised by HSE06's shift. The index is at 633 nm, from ε∞ in a finite field, with that spectrum's dispersion. A defect's absorption can pull a cell's index below √ε∞.", "check_against_measurements": {"summary": "Against measurements on deposited films, at their measured densities, this method's mean error, and its root-mean-square error in a change, were: Young's modulus 15% high and 31% (9 cases, and 4 with no value); index 31% high and 76% (10 cases, and 7 with no value); dielectric constant κ 4% low and 23% (13 cases, and 1 with no value). Over amorphous materials of all sorts, they were 1% high and 2% for 50 bond lengths, and 1% high and 13% for 53 coordination numbers. The index did no better than predicting no change. No formation energy or thermal conductivity was compared.", "properties": {"Young's modulus": {"bar": "missed, with an error in a change of 31%, against a bar of 22% and 143% for predicting no change", "least_change_taken_as_resolved": "37%"}, "dielectric constant κ": {"bar": "missed, with an error in a change of 23%, against a bar of 15% and 40% for predicting no change", "least_change_taken_as_resolved": "27%"}, "mean bond length": {"bar": "missed, with an error in a change of 2.7% among films, against a bar of 2% and 22% for predicting no change", "least_change_taken_as_resolved": "4%"}, "mean coordination number": {"bar": "missed, with an error in a change of 13% (15% among films), against a bar of 10% and 69% for predicting no change", "least_change_taken_as_resolved": "17%"}}, "failed": {"refractive index": "an error in a change of 76%, against a bar of 3.5% and 18% for predicting no change"}}, "atoms_in_the_cell": {"B": 50, "C": 30, "H": 26, "N": 10}, "density_g_per_cm3": 2.333, "youngs_modulus_gpa": 263.499, "mean_coordination": 4.367, "mean_bond_length_angstrom": 1.641, "formation_energy_ev_per_atom": 0.086, "pressure_gpa": 10.023, "bulk_modulus_gpa": 180.932, "shear_modulus_gpa": 104.79, "hse06_gap_between_levels_at_gamma_ev": 0.487, "failures": ["It gave no response to a field. Its ε∞ was very uneven or far too large, as a level in the gap can make it, and is left out."], "structure_from_the_learned_potential": {"cubic_cell_side_angstrom": 9.124, "positions_angstrom": {"B": [[3.684, 4.939, 1.14], [0.828, 1.901, 3.223], [1.85, 6.544, 7.997], [2.46, 1.724, 7.971], [0.895, 0.935, 0.733], [4.699, 9.056, 4.538], [7.805, 0.005, 8.287], [3.259, 4.746, 6.302], [2.13, 6.081, 6.284], [4.052, 6.197, 5.949], [6.006, 4.273, 0.153], [6.731, 0.201, 3.764], [0.949, 6.604, 5.156], [1.932, 4.634, 7.34], [8.208, 5.532, 2.82], [9.035, 5.564, 4.314], [5.885, 2.684, 4.259], [8.99, 4.504, 1.489], [5.316, 6.401, 7.18], [2.67, 0.862, 4.833], [0.144, 3.355, 5.459], [7.948, 1.308, 5.607], [4.6, 4.647, 4.679], [0.172, 3.072, 8.193], [0.743, 4.354, 3.404], [0.708, 8.286, 5.769], [7.647, 6.856, 3.964], [5.401, 1.233, 5.472], [2.846, 0.955, 2.225], [5.328, 5.802, 2.863], [4.557, 7.294, 3.255], [5.807, 1.008, 7.058], [7.467, 8.85, 6.485], [6.14, 8.455, 8.779], [5.117, 6.297, 4.537], [6.917, 4.867, 5.209], [7.328, 7.532, 7.637], [2.472, 7.967, 0.84], [2.897, 7.147, 3.216], [2.311, 7.541, 5.126], [6.437, 7.4, 6.191], [0.589, 6.888, 6.804], [6.071, 6.7, 8.727], [8.199, 5.437, 8.498], [3.529, 4.08, 7.921], [4.368, 6.403, 8.656], [5.868, 7.369, 2.178], [5.495, 8.75, 6.093], [3.932, 7.546, 4.77], [7.732, 6.118, 1.311]], "C": [[5.055, 2.202, 1.287], [2.056, 6.831, 1.91], [3.906, 3.886, 3.497], [6.613, 3.435, 8.049], [5.486, 8.722, 3.065], [7.757, 2.43, 8.237], [6.784, 1.53, 4.55], [2.667, 0.318, 7.196], [8.535, 8.968, 5.271], [5.407, 7.565, 0.746], [4.412, 2.417, 3.601], [7.349, 1.208, 7.313], [7.987, 8.414, 3.985], [8.478, 6.544, 7.545], [5.642, 3.6, 1.564], [3.644, 8.628, 7.829], [2.181, 5.379, 1.247], [6.618, 6.398, 5.079], [3.105, 7.416, 8.556], [1.496, 5.284, 8.907], [5.023, 9.05, 7.817], [6.862, 6.257, 2.631], [4.048, 1.482, 4.743], [4.619, 4.5, 2.269], [0.165, 4.552, 9.046], [4.074, 1.818, 2.322], [0.085, 9.031, 8.951], [2.072, 9.068, 5.945], [1.396, 4.387, 2.048], [0.968, 3.452, 6.824]], "H": [[8.197, 3.664, 1.816], [1.779, 2.808, 0.38], [7.661, 2.051, 0.134], [5.82, 2.94, 7.499], [0.719, 8.914, 8.072], [5.815, 5.342, 7.05], [1.809, 3.398, 1.842], [8.55, 2.092, 1.774], [8.787, 2.17, 5.872], [1.663, 2.632, 6.589], [6.883, 0.162, 0.232], [4.983, 0.259, 2.37], [0.147, 8.065, 0.309], [4.277, 2.247, 7.298], [8.533, 5.093, 6.263], [4.513, 8.161, 0.813], [1.425, 9.117, 3.438], [0.99, 6.984, 2.115], [3.144, 3.817, 5.565], [6.515, 3.464, 2.203], [8.647, 8.645, 3.136], [6.957, 4.141, 7.301], [8.352, 7.082, 1.028], [2.838, 3.967, 3.457], [5.913, 1.52, 1.348], [4.652, 2.092, 0.289]], "N": [[4.335, 4.876, 8.94], [3.553, 2.61, 7.921], [6.912, 5.569, 0.148], [1.959, 0.865, 3.51], [8.341, 4.574, 5.395], [2.274, 0.235, 1.128], [0.24, 1.543, 2.002], [1.333, 2.113, 8.911], [0.627, 3.072, 4.058], [5.873, 3.963, 4.932]]}}, "structure_relaxed_by_dft": {"cubic_cell_side_angstrom": 9.124, "positions_angstrom": {"B": [[3.701, 4.945, 1.132], [0.845, 1.956, 3.255], [1.801, 6.529, 8.001], [2.424, 1.794, 7.917], [0.898, 0.994, 0.768], [4.668, 8.913, 4.598], [7.883, 0.024, 8.302], [3.151, 4.667, 6.263], [2.097, 6.039, 6.24], [4.061, 6.019, 5.926], [5.941, 4.295, 0.048], [6.726, 0.124, 3.744], [0.932, 6.587, 5.124], [1.872, 4.625, 7.373], [8.172, 5.369, 2.756], [9.061, 5.555, 4.277], [5.947, 2.635, 4.265], [9.075, 4.679, 1.513], [5.144, 6.62, 7.083], [2.645, 0.867, 4.838], [0.157, 3.376, 5.491], [7.951, 1.288, 5.586], [4.713, 4.615, 4.567], [0.12, 3.04, 8.239], [0.921, 4.392, 3.513], [0.702, 8.259, 5.717], [7.63, 6.822, 3.916], [5.392, 1.127, 5.484], [2.852, 0.918, 2.252], [5.343, 5.728, 2.857], [4.551, 7.208, 3.233], [5.814, 0.916, 7.066], [7.64, 8.833, 6.541], [6.201, 8.46, 8.824], [5.124, 6.261, 4.54], [6.973, 4.876, 5.189], [7.49, 7.616, 7.71], [2.461, 7.986, 0.819], [2.888, 7.176, 3.218], [2.282, 7.532, 5.097], [6.573, 7.376, 6.262], [0.588, 6.798, 6.74], [6.08, 6.729, 8.594], [8.212, 5.414, 8.536], [3.505, 4.129, 7.934], [4.347, 6.478, 8.652], [5.821, 7.287, 2.152], [5.308, 8.522, 6.264], [3.859, 7.45, 4.72], [7.672, 6.165, 1.287]], "C": [[5.068, 2.149, 1.261], [2.05, 6.882, 1.902], [3.965, 3.8, 3.468], [6.589, 3.504, 7.91], [5.458, 8.642, 3.107], [7.695, 2.451, 8.193], [6.76, 1.446, 4.568], [2.667, 0.379, 7.192], [8.577, 8.97, 5.22], [5.383, 7.54, 0.716], [4.468, 2.315, 3.623], [7.353, 1.194, 7.297], [8.005, 8.374, 3.916], [8.578, 6.55, 7.638], [5.659, 3.546, 1.465], [3.627, 8.67, 7.853], [2.207, 5.428, 1.25], [6.649, 6.401, 5.082], [3.045, 7.443, 8.538], [1.516, 5.238, 8.925], [5.016, 9.096, 7.917], [6.853, 6.209, 2.613], [4.052, 1.428, 4.774], [4.626, 4.416, 2.215], [0.125, 4.473, 9.091], [4.172, 1.738, 2.352], [0.13, 9.055, 9.034], [2.068, 9.06, 5.955], [1.436, 4.439, 2.092], [0.921, 3.434, 6.878]], "H": [[8.102, 4.086, 2.429], [1.767, 2.831, 0.35], [7.49, 2.107, 0.096], [5.863, 3.062, 7.228], [0.82, 8.894, 8.192], [5.698, 5.579, 6.852], [1.782, 3.439, 1.804], [8.583, 2.236, 1.762], [8.732, 2.201, 5.836], [1.668, 2.633, 6.628], [6.914, 0.175, 0.298], [4.91, 0.213, 2.439], [0.152, 8.106, 0.444], [4.36, 2.278, 7.531], [8.572, 5.13, 6.252], [4.544, 8.211, 0.793], [1.371, 0.031, 3.42], [0.977, 7.024, 2.11], [2.941, 3.766, 5.523], [6.564, 3.44, 2.07], [8.639, 8.649, 3.05], [7.013, 4.285, 7.262], [8.239, 7.169, 1.042], [2.894, 3.835, 3.431], [5.922, 1.451, 1.29], [4.596, 2.009, 0.299]], "N": [[4.355, 4.94, 8.912], [3.534, 2.665, 7.984], [6.88, 5.582, 0.076], [1.939, 0.88, 3.513], [8.385, 4.59, 5.397], [2.322, 0.266, 1.137], [0.25, 1.655, 2.02], [1.298, 2.125, 8.907], [0.717, 3.098, 4.116], [5.964, 3.935, 4.865]]}}, "run_times": ["melt and quenches on learned NEPs in LAMMPS, and an anneal on PET-MAD-S 1.6, 6 runs (116 to 119 atoms): 4,823 to 5,318 s each on 4 vCPUs (AMD EPYC, Intel Xeon).", "r²SCAN+rVV10 relaxation in VASP, 6 runs (116 to 119 atoms): 451 to 860 s each on 16 vCPUs (AMD EPYC, Intel Xeon).", "r²SCAN response to a field in VASP, 4 runs (116 to 119 atoms): 404 to 791 s each on 16 vCPUs (AMD EPYC, Intel Xeon).", "r²SCAN+rVV10 force constants in VASP, with no result: 357 s on 16 vCPUs (AMD EPYC).", "r²SCAN+rVV10 elastic constants in VASP, 4 runs (116 to 119 atoms): 731 to 1,162 s each on 16 vCPUs (AMD EPYC, Intel Xeon).", "HSE06 levels in VASP, 4 runs (116 to 119 atoms): 36 to 66 s each on 16 vCPUs (AMD EPYC, Intel Xeon).", "r²SCAN optical spectrum in VASP, 4 runs (116 to 119 atoms): 156 to 265 s each on 16 vCPUs (AMD EPYC, Intel Xeon).", "r²SCAN+rVV10 force constants in VASP, 3 runs (116 to 119 atoms): 506 to 898 s each on 16 vCPUs (AMD EPYC).", "r²SCAN+rVV10 elastic constants in VASP, with no result, 2 runs: 281 to 310 s each on 16 vCPUs (AMD EPYC)."]}